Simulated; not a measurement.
{"formula": "Ca2NF", "space_group": "Fd-3m", "property": "quasiparticle band gap", "method": {"name": "G₀W₀ from r²SCAN, without phonons or spin–orbit coupling", "program": "dft", "known_error": "In our tests on 44 semiconductors without heavy atoms, none an oxide, G₀W₀ from r²SCAN missed the measured band gap by 0.15 eV on average, and was more often too wide."}, "notes": ["Excitons absorb light below this gap: in our calculations on halides by 0.1 eV in a network with a narrow gap, as in PbI₂, and by 0.5 to 2.3 eV where the gap is wide or the complexes are separate, as in NaCl, LiF and Cs₂TiBr₆.", "The DFT code gives the quasiparticle levels, and our own scripts extrapolate them in plane waves and k-points and interpolate them onto a denser mesh of k-points."], "caution": "Some of these results are doubtful; see the notes after them.", "values": {"band_gap_eV": 3.6, "gap_type": "direct, or nearly so", "valence_top_at": "Γ", "conduction_bottom_at": "Γ", "least_direct_gap_eV": 3.6, "numerical_error_eV": 0.07, "quasiparticle_weight_at_valence_top": 0.74, "quasiparticle_weight_at_conduction_bottom": 0.83, "gap_between_the_same_states_in_r²SCAN_eV": 2.27, "gap_between_the_same_states_with_bare_exchange_eV": 9.8}, "structure": {"origin_choice": 2, "cell": {"a": 9.93}, "sites": [["Ca", "32e", 0.2396, 0.2396, 0.2396], ["N", "16c", 0, 0, 0], ["F", "16d", 0.5, 0.5, 0.5]], "relaxed_in": "r²SCAN", "starting_structure": "a calculated one from the Open Quantum Materials Database"}, "ground_state": {"method": "r²SCAN", "program": "dft", "energy_above_hull_meV_per_atom": 0, "band_gap_eV": 2.28, "magnetic_order": "none"}, "notes_on_the_results": {"notes": ["Other k-points, in another valley or along a flat band, lie so near an edge in energy that whether the gap is direct is too close to tell. Taken at face value, the valence band is about as high at L as at Γ.", "On 27 k-points, with the screening and the empty bands cut off at 100 eV, G₀W₀'s gap is an unconverged 3.21 eV. Extrapolating the mesh, from 8 and 27 points, changes that by +0.02 eV. Extrapolating the basis, by runs with harder PAW files and cutoffs of up to 260 eV on a coarser mesh, and by a remainder that is fitted to higher cutoffs in small cells, changes it by +0.38 eV. The numerical error is about ±0.07 eV, mostly from the basis."]}, "run_times": {"this_property": ["G₀W₀@r²SCAN quasiparticle energies with their ground state, 5 runs (16 atoms): from 13 s (4 k-points, 620 bands, 100 eV screening cutoff) to 50 s (4 k-points, 1,242 bands, 165 eV screening cutoff) on 4 vCPUs (AMD EPYC), summing to 2.1 min.", "G₀W₀@r²SCAN quasiparticle energies with their ground state (16 atoms, 4 k-points, 2,395 bands, 260 eV screening cutoff): 42 s on 16 vCPUs (AMD EPYC).", "r²SCAN single point with band energies (16 atoms, 4×4×4 k-mesh, bands at 2 k-points): 8 s on 4 vCPUs (AMD EPYC).", "Together these used 20 vCPU-minutes."]}}